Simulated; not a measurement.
{"formula": "LiPa5S8", "space_group": "C2", "property": "magnetic ground state among collinear orders", "method": {"name": "r²SCAN", "program": "dft", "known_error": "On compounds of Ce, Yb and the actinides in our tests, it told rightly whether a magnet has a net moment or is an antiferromagnet in 29 of 41, and gave moments to 30 of 43 that have no magnetic order. Its competing phases and elements may have used any of our builds. Put on one zero, their energies agreed within 0.13 meV per atom in nine of ten, but about one magnetic run in fifty ended in another state."}, "notes": ["The moments are spins alone, and a site's is that within a sphere whose radius is about 0.4 of its atom's shortest bond.", "A label such as Pa1 counts that element's sites, in the structure's order.", "The values with spin–orbit coupling rest on a further run, with no atom moved and the spins started along c. All the others leave it out.", "Few compounds of Pa have been made, so a missing competing phase is likelier than usual.", "A partly filled 5f shell has several states in r²SCAN, and a calculation can end in one that is up to 0.1 eV per atom above the lowest, with another gap and another ranking of the magnetic orders. An order of the 5f electrons can distort a crystal far more here than it really does: in our tests it strained a cubic one by 3.5%.", "The moments on protactinium are the spins alone, without the orbital moment, which opposes the spin and is usually as large or larger. The real moments on protactinium, and their order, may be quite different, or they may vanish.", "r²SCAN puts the filled 5f levels of protactinium too high and the empty ones too low, which can close a gap.", "r²SCAN can give a metal moments that are too large, or that the real one lacks, and can choose the wrong order."], "caution": "Some of these results are doubtful; see the notes after them.", "values": {"magnetic_order": "antiferromagnetic", "kind_of_order_is_decided_in_this_method": true, "net_moment_μB_per_formula_unit": 0.0, "site_moments_μB": {"Pa1": [0.57, -0.57], "Pa2": [0.98, -0.98], "Pa3": [1.04, -1.04]}, "with_spin_orbit": {"sizes_of_spin_moments_μB": {"Pa": {"from": 0.38, "to": 0.84}}}, "without_it_on_the_same_k_points": {"sizes_of_spin_moments_μB": {"Pa": {"from": 0.58, "to": 1.04}}}, "list_of_orders": [{"order": "the ground state's order (spins opposed in none of the Pa–Pa pairs at 3.75 Å, half at 3.84 Å, half at 3.90 Å, none at 3.95 Å, half at 5.52 Å, all at 5.60 Å, none at 5.68 Å and half at 5.72 Å)", "energy_meV_per_magnetic_atom": -4.9}, {"order": "parallel spins (0.3 to 0.8 μB on Pa)", "energy_meV_per_magnetic_atom": 0}, {"order": "spins opposed in all of the Pa–Pa pairs at 3.75 Å, none at 3.90 Å, all at 5.60 Å and none at 5.72 Å (0.7 μB on only 4/5 of the Pa)", "energy_meV_per_magnetic_atom": 4.8}, {"order": "spins opposed in half of the Pa–Pa pairs at 3.75 Å, half at 3.90 Å, half at 5.60 Å and half at 5.72 Å (0.7 μB on only 4/5 of the Pa)", "energy_meV_per_magnetic_atom": 10.7}]}, "structure": {"cell": {"a": 11.497, "b": 8.509, "c": 8.163, "beta": 134.59}, "sites": [["Li", "2a", 0, 0, 0], ["Pa", "2b", 0, 0.2373, 0.5], ["Pa", "4c", 0.1186, 0.6196, 0.8678], ["Pa", "4c", 0.25, 0.3504, 0.3739], ["S", "4c", 0.0689, 0.9452, 0.7534], ["S", "4c", 0.0829, 0.2982, 0.9019], ["S", "4c", 0.1815, 0.6722, 0.2619], ["S", "4c", 0.1856, 0.5257, 0.6144]], "relaxed_in": "r²SCAN", "starting_structure": "a calculated one from the Alexandria database"}, "ground_state": {"method": "r²SCAN", "program": "dft", "energy_above_hull_meV_per_atom": 71}, "notes_on_the_results": {"notes": ["By their coarse meshes of k-points, the list's energies can be several meV off.", "The crystal's relaxation began in space group I-4 with 14 atoms in the primitive cell, and didn't keep that symmetry.", "Spins are parallel out to 3.79 Å, and opposed in all of the Pa1–Pa2 pairs at 3.88 Å and in none of the Pa2–Pa3 pairs at 3.92 Å. The pairs that S bridges at over 140° are Pa–S–Pa at 5.53 to 5.72 Å (159 to 166°), all parallel; and Pa–S–Pa at 5.59 to 5.76 Å (158 to 167°), all opposed.", "This is the lowest state found from 16 collinear starts. The list's distances and energies, per Pa, are from rougher runs with fewer k-points, on the structure relaxed from parallel spins. With the two compared states relaxed and with the full k-points, this state lies 10.4 meV per Pa below parallel spins. The list leaves out further states, from +14.2 up.", "Spin–orbit coupling takes the ground state's density of states at the Fermi level from 0.61 to 0.97 per eV per atom. So large a change may come from a sharp peak, and is then unreliable."]}}